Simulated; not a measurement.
{"formula": "MnNi2RhN", "space_group": "P4/mmm", "property": "plasma frequency and Fermi velocity", "method": {"name": "r²SCAN", "program": "The DFT code and BoltzTraP2 26.3.1", "known_error": "In our tests on 28 metals, its plasma frequencies missed the measured ones by 13% in the median and were mostly too high, most of all in the magnets Fe and FeSn, at 1.7 and 2.6 times the measured."}, "notes": ["BoltzTraP2 interpolated the bands from 630 irreducible k-points. The sums over the Fermi surface are at 300 K, without spin–orbit coupling. The plasma frequency is Drude's, unscreened. All electrons are taken to have one mean free path λ, which isn't calculated. Correlations that make electrons heavier are left out.", "These are the figures of the magnetic order that is given, and can change much with that order.", "The remaining notes are on the crystal's structure and ground state.", "r²SCAN can give a metal moments that are too large, or that the real one lacks, and can choose the wrong order."], "caution": "The crystal's structure or ground state is in some doubt; see the notes after the results.", "values": {"plasma_frequency_eV": 3.37, "rms_fermi_velocity_1e5_m_per_s": 2.72, "resistivity_times_mean_free_path_1e-16_ohm_m2": 12.8, "lowest_plasma_frequency_eV": 2.85, "highest_plasma_frequency_eV": 3.61, "resistivity_times_mean_free_path_along_best_axis_1e-16_ohm_m2": 11.2, "resistivity_times_mean_free_path_along_worst_axis_1e-16_ohm_m2": 17.7, "spin_polarisation_of_current_percent": 20}, "structure": {"cell": {"a": 3.764, "c": 3.892}, "sites": [["Mn", "1a", 0, 0, 0], ["Ni", "2e", 0, 0.5, 0.5], ["Rh", "1c", 0.5, 0.5, 0], ["N", "1b", 0, 0, 0.5]], "relaxed_in": "r²SCAN", "starting_structure": "a calculated one from the Alexandria database"}, "ground_state": {"method": "r²SCAN", "program": "dft", "energy_above_hull_meV_per_atom": 89, "magnetic_order": "ferrimagnetic"}, "notes_on_the_results": {"notes": ["The plasma frequency is 3.61 eV in the ab plane and 2.85 along c, with a root mean square of 3.37.", "The resistivity times λ is 11.2 × 10⁻¹⁶ Ω m² in the ab plane and 17.7 along c, with a harmonic mean of 12.8.", "The mean plasma frequency is 2.62 eV for the majority spin and 2.13 eV for the minority spin, which add in squares. In these sums the two spins have 0.31 and 0.34 states per eV and atom, with root-mean-square velocities of 3.04 and 2.37 × 10⁵ m/s. With one relaxation time, the current's spin polarisation is 20%, in favour of the majority spin.", "The remaining notes are on the crystal's structure and ground state.", "In its magnetic order, a distortion shifts atoms by up to 0.02 Å, which is averaged out in the structure that is given.", "The ground state leaves out spin–orbit coupling, which is strong on Rh, and can change or remove the moments, and with them the order and any gap."]}, "run_times": {"this_property": ["r²SCAN single point with band energies, 12 runs (20 atoms, 392 k-points, spin-polarised): from 40 s (bands at 45 k-points) to 2.0 min (bands at 210 k-points) on 16 vCPUs, summing to 18 min.", "BoltzTraP2, band interpolation and Boltzmann transport, 4 runs (20 atoms, 30 bands): from 6 s (45 irreducible k-points) to 10 s (630 irreducible k-points) on 4 vCPUs (Intel Xeon), summing to 28 s.", "Together these used 4.9 vCPU-hours."]}}